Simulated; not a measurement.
{"formula": "SrCa3Pt", "space_group": "Cm", "property": "relaxed structure and formation energy", "method": {"name": "r²SCAN", "program": "our DFT code", "known_error": "On alloys and other crystals with few anions or none in our tests, it missed measured formation enthalpies by 0.05 eV per atom and volumes by 1.5% on average. Its competing phases and elements may have used any of our builds. Put on one zero, their energies agreed within 0.13 meV per atom in nine of ten, but about one magnetic run in fifty ended in another state."}, "notes": ["A learned potential took the relaxation's first steps, and DFT finished it. No distortion of lower symmetry was looked for, except any that an order of spins or orbitals brings, so the crystal may be unstable against one.", "The values with spin–orbit coupling rest on a further run, with no atom moved. All the others leave it out. In our tests on six compounds, our DFT code and VASP differed by 0.01 eV per atom on average in the coupling's effect on the formation energy.", "The hull is built from a list of measured and predicted phases of these elements, in the same method. Most of those were relaxed by a learned potential and then loosely by DFT, which in a few left the potential's cell as it was.", "In our tests the cohesive energies of 22 transition metals missed by 0.4 eV per atom on average, and a compound carries its elements' errors in proportion.", "The states at the Fermi level are averaged over about 0.1 eV.", "A label such as Sr1 counts that element's sites, in the structure's order.", "The formation energy is relative to fcc Sr (ferromagnetic in r²SCAN, unlike the real metal; the moments lower that metal by about 8 meV per Sr atom), fcc Ca and fcc Pt."], "values": {"formation_energy_eV_per_atom": -0.479, "energy_above_hull_meV_per_atom": 41, "cohesive_energy_eV_per_atom": 3.22, "band_gap_eV": 0.0, "states_at_fermi_level_per_eV_per_atom": 0.54, "unenhanced_sommerfeld_coefficient_mJ_per_K2_per_mol_of_atoms": 1.28, "density_g_per_cm3": 3.8, "volume_Å3_per_atom": 35.18, "magnetic_order": "none", "formation_energy_with_spin_orbit_eV_per_atom": -0.459, "band_gap_with_spin_orbit_eV": 0.0, "states_at_fermi_level_with_spin_orbit_per_eV_per_atom": 0.57, "dimensions_of_bonding": 3, "is_polar": true, "nearest_neighbours_Å": {"Ca–Pt": 2.94, "Sr–Pt": 3.07}, "neighbours": {"Sr1": "2 Pt at 3.07 Å (85° apart) and 4 Ca at 3.81 Å", "Sr2": "1 Pt at 3.42 Å, 10 Ca at 3.79 to 4.19 Å and 2 Sr at 4.15 Å", "Ca1": "3 Pt (2 at 3.03 and 1 at 3.12 Å) and 5 Ca (1 at 3.42, 2 at 3.50 and 2 at 3.69 Å)", "Ca2": "2 Pt at 2.97 Å (89° apart), 6 Ca (3 at 3.42 to 3.65 and 3 at 4.15 to 4.22 Å) and 5 Sr (1 at 3.97, 2 at 4.02 and 2 at 4.06 Å)", "Ca3": "2 Pt at 3.03 Å (87° apart), 4 Ca (1 at 3.35, 1 at 3.90 and 2 at 4.00 Å) and 3 Sr (2 at 3.79 and 1 at 4.06 Å)", "Ca4": "3 Pt (2 at 3.02 and 1 at 3.27 Å), 3 Ca (1 at 3.35 and 2 at 3.50 Å) and 2 Sr at 3.81 Å", "Ca5": "1 Pt at 3.30 Å, 7 Ca at 3.65 to 4.22 Å and 5 Sr (2 at 3.81, 2 at 4.05 and 1 at 4.19 Å)", "Ca6": "2 Pt at 2.94 Å (90° apart), 2 Ca at 3.69 Å and 2 Sr at 3.83 Å", "Pt1": "7 Ca at 2.94 to 3.12 Å and 1 Sr at 3.42 Å", "Pt2": "6 Ca at 2.97 to 3.30 Å and 2 Sr at 3.07 Å"}, "lowest_mixture_of_other_formulas": [{"formula": "Ca5Pt2", "space_group": "C2/c", "share_of_atoms": 0.7, "formation_energy_eV_per_atom": -0.738, "structure_is_from": "the Materials Project"}, {"formula": "Sr2Ca", "space_group": "P-3m1", "share_of_atoms": 0.3, "formation_energy_eV_per_atom": -0.01, "structure_is_from": "our own calculations"}], "energy_above_that_mixture_meV_per_atom": 41}, "structure": {"cell": {"a": 13.315, "b": 4.153, "c": 14.035, "beta": 114.95}, "sites": [["Sr", "2a", 0, 0, 0], ["Sr", "2a", 0.0236, 0, 0.3887], ["Ca", "2a", 0.2072, 0, 0.8627], ["Ca", "2a", 0.3287, 0, 0.1316], ["Ca", "2a", 0.359, 0, 0.4993], ["Ca", "2a", 0.4742, 0, 0.7629], ["Ca", "2a", 0.6768, 0, 0.2397], ["Ca", "2a", 0.6822, 0, 0.6364], ["Pt", "2a", 0.0241, 0, 0.6325], ["Pt", "2a", 0.6708, 0, 0.0024]], "relaxed_in": "r²SCAN", "before_relaxation": {"source": "a calculated one from the Alexandria database", "space_group": "Cm", "cell": {"a": 13.207, "b": 4.171, "c": 13.905, "beta": 114.39}, "sites": [["Sr", "2a", 0, 0, 0], ["Sr", "2a", 0.0259, 0, 0.3859], ["Ca", "2a", 0.2106, 0, 0.8604], ["Ca", "2a", 0.3321, 0, 0.1329], ["Ca", "2a", 0.3597, 0, 0.4947], ["Ca", "2a", 0.476, 0, 0.7619], ["Ca", "2a", 0.6781, 0, 0.2385], ["Ca", "2a", 0.6866, 0, 0.6323], ["Pt", "2a", 0.0255, 0, 0.6284], ["Pt", "2a", 0.6739, 0, 0.0025]]}}, "notes_on_the_results": {"notes": ["Another structure of this formula, one from OQMD in space group Cmmm, lies 8 meV per atom below the crystal. That structure has a formation energy of −0.487 eV per atom and 35.2 Å³ per atom, and is listed with 10 atoms in its primitive cell. On its own mesh of k-points, that structure's gap is zero in r²SCAN.", "No moments survive from a start with parallel spins."]}, "run_times": {"relaxation_and_ground_state": ["The learned potential PET-MAD, first guess at the structure, which DFT may not use (10 atoms): 14 s on 4 vCPUs (AMD EPYC).", "Our DFT code, r²SCAN single point, 2 runs (10 atoms): 36 s (135 k-points, light settings) and 2.4 min (36 k-points, spin-polarised) on 4 vCPUs (Intel Xeon).", "Our DFT code, r²SCAN single point (10 atoms, 135 k-points, spin-polarised, light settings): 23 s on 16 vCPUs (AMD EPYC).", "Our DFT code, r²SCAN relaxation, 2 runs (10 atoms): 22 s (288 k-points, 3 steps) and 48 s (135 k-points, 6 steps) on 16 vCPUs.", "Our DFT code, r²SCAN single point with band energies (10 atoms, 144 k-points, bands at 232 k-points): 34 s on 16 vCPUs (AMD EPYC).", "Our DFT code, r²SCAN single point with density of states (10 atoms, 64 k-points, 512-point k-mesh for the density of states): 26 s on 16 vCPUs (Intel Xeon).", "Our DFT code, r²SCAN+SOC single point with density of states (10 atoms, 64 k-points, 512-point k-mesh for the density of states): 2.9 min on 16 vCPUs (Intel Xeon).", "Together these used 1.7 vCPU-hours."]}}